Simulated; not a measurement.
{"formula": "Ni2Ir", "space_group": "C2/m", "property": "Bader charges", "method": {"name": "r²SCAN, with Bader's analysis of the density", "program": "our DFT code", "known_error": "In our tests on over 100 crystals, our DFT code's and VASP's mean charges of an element differed by 0.01 e in the median, and by about 0.3 e at most, in perchlorates, where our DFT code's match a calculation with all the electrons."}, "notes": ["A Bader charge is not an oxidation state: in a salt it's usually smaller, and in an alloy it also counts how the atoms share the space.", "Our own script averages the atoms' charges, and gives any maximum of the density on a bond between two like atoms of a non-metal or metalloid to those atoms.", "Electrons between the atoms, as in an electride, count as an atom's unless the density has a maximum there.", "The values leave out spin–orbit coupling.", "The remaining notes are on the crystal's structure and ground state.", "The magnetic orders were compared without spin–orbit coupling, which is strong on Ir, and can change which is lowest.", "r²SCAN can give a metal moments that are too large, or that the real one lacks, and can choose the wrong order."], "structure": {"cell": {"a": 9.381, "b": 2.622, "c": 6.075, "beta": 105.61}, "sites": [["Ni", "4i", 0.1427, 0, 0.0305], ["Ni", "4i", 0.1964, 0, 0.6393], ["Ir", "4i", 0.4748, 0, 0.7021]], "relaxed_in": "r²SCAN", "starting_structure": "a calculated one from the Alexandria database"}, "values": {"mean_charges_e": {"Ni": 0.18, "Ir": -0.36}, "mean_basin_volumes_Å3": {"Ni": 10.2, "Ir": 15.5}}, "ground_state": {"method": "r²SCAN", "program": "our DFT code", "energy_above_hull_meV_per_atom": 63, "magnetic_order": "ferromagnetic"}, "notes_on_the_results": {"notes": ["The remaining notes are on the crystal's structure and ground state.", "Another structure of this formula, one from Alexandria in space group Cmcm, lies 16 meV per atom below the crystal."]}, "run_times": {"this_property": ["Our DFT code, r²SCAN single point with Bader charges (6 atoms, 1,440 k-points, spin-polarised): 57 s on 16 vCPUs (AMD EPYC)."]}}